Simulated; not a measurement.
{"formula": "Ca2AgIn8", "space_group": "P4/mmm", "property": "relaxed structure and formation energy", "method": {"name": "r²SCAN", "program": "dft", "known_error": "On alloys and other crystals with few anions or none in our tests, it missed measured formation enthalpies by 0.05 eV per atom and volumes by 1.5% on average. Its competing phases and elements may have used any of our builds. Put on one zero, their energies agreed within 0.13 meV per atom in nine of ten, but about one magnetic run in fifty ended in another state."}, "notes": ["A learned potential took the relaxation's first steps, and DFT finished it. No distortion of lower symmetry was looked for, except any that an order of spins or orbitals brings, so the crystal may be unstable against one.", "The hull is built from a list of measured and predicted phases of these elements, in the same method. Most of those were relaxed by a learned potential and then loosely by DFT, which in a few left the potential's cell as it was.", "In our tests the cohesive energies of 22 transition metals missed by 0.4 eV per atom on average, and a compound carries its elements' errors in proportion.", "The states at the Fermi level are averaged over about 0.1 eV.", "A label such as In1 counts that element's sites, in the structure's order.", "The formation energy is relative to fcc Ca, fcc Ag and tetragonal In.", "Our list of phases has no other structure of this formula, so none was compared."], "values": {"formation_energy_eV_per_atom": -0.317, "energy_above_hull_meV_per_atom": 24, "cohesive_energy_eV_per_atom": 2.7, "band_gap_eV": 0.0, "states_at_fermi_level_per_eV_per_atom": 0.47, "unenhanced_sommerfeld_coefficient_mJ_per_K2_per_mol_of_atoms": 1.1, "density_g_per_cm3": 6.6, "volume_Å3_per_atom": 25.31, "magnetic_order": "none", "dimensions_of_bonding": 3, "is_polar": false, "nearest_neighbours_Å": {"Ag–In": 2.87, "In–In": 3.18, "Ca–In": 3.27}, "neighbours": {"Ca": "12 In (4 at 3.27, 4 at 3.30 and 4 at 3.38 Å)", "Ag": "8 In at 2.87 Å [cube]", "In1": "4 Ca at 3.30 Å and 8 In (4 at 3.35 and 4 at 3.38 Å) [cuboctahedron]", "In2": "8 In (4 at 3.22 and 4 at 3.35 Å) and 4 Ca at 3.38 Å [cuboctahedron]", "In3": "2 Ag at 2.87 Å (113° apart), 7 In (1 at 3.18, 2 at 3.22 and 4 at 3.38 Å) and 2 Ca at 3.27 Å"}, "shortest_distances_of_other_pairs_Å": {"Ca–Ag": 3.82}, "lowest_mixture_of_other_formulas": [{"formula": "CaIn2", "space_group": "P6_3/mmc", "share_of_atoms": 0.545, "formation_energy_eV_per_atom": -0.594, "structure_is_from": "the Materials Project"}, {"formula": "AgIn2", "space_group": "Fm-3m", "share_of_atoms": 0.273, "formation_energy_eV_per_atom": -0.066, "structure_is_by_analogy": true}, {"formula": "In", "share_of_atoms": 0.182}], "energy_above_that_mixture_meV_per_atom": 24}, "structure": {"cell": {"a": 4.778, "c": 12.192}, "sites": [["Ca", "2g", 0, 0, 0.3136], ["Ag", "1a", 0, 0, 0], ["In", "2e", 0, 0.5, 0.5], ["In", "2h", 0.5, 0.5, 0.3073], ["In", "4i", 0, 0.5, 0.1304]], "relaxed_in": "r²SCAN", "before_relaxation": {"source": "a calculated one from the Alexandria database", "space_group": "P4/mmm", "cell": {"a": 4.872, "c": 12.071}, "sites": [["Ca", "2g", 0, 0, 0.3133], ["Ag", "1a", 0, 0, 0], ["In", "2e", 0, 0.5, 0.5], ["In", "2h", 0.5, 0.5, 0.3054], ["In", "4i", 0, 0.5, 0.1315]]}}, "notes_on_the_results": {"notes": ["The AgIn₂ in the mixture lies 19 meV per atom below a measured form, which is in space group I4/mcm (COD 1509415).", "The relaxed crystal is itself among the listed phases, one from Alexandria.", "No lower state came from starting with parallel or opposed spins."]}, "run_times": {"relaxation_and_ground_state": ["The learned potential PET-MAD, first guess at the structure, which DFT may not use (11 atoms): 15 s on 4 vCPUs (Intel Xeon).", "r²SCAN single point, 8 runs (11 atoms): from 12 s (128 k-points, light settings) to 28 s (128 k-points, spin-polarised, light settings) on 4 vCPUs (AMD EPYC), summing to 2.7 min.", "r²SCAN single point, 2 runs (22 atoms, 64 k-points, spin-polarised, light settings): 16 to 20 s each on 16 vCPUs (AMD EPYC).", "r²SCAN relaxation (11 atoms, 128 k-points, 4 steps): 8 s on 16 vCPUs (AMD EPYC).", "r²SCAN single point with band energies (11 atoms, 192 k-points, bands at 102 k-points): 15 s on 16 vCPUs (AMD EPYC).", "Together these used 28 vCPU-minutes."]}}